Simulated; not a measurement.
{"formula": "Ca4ZnO5", "space_group": "I4", "property": "infrared spectrum", "method": {"name": "r²SCAN, from the harmonic vibrations at Γ and the Born charges", "program": "dft", "known_error": "In our tests of r²SCAN on 200 measured infrared and Raman lines of 41 crystals, half of the frequencies were within 1.6% and nine in ten within 7%, soft ones worst, but no intensity was compared with a measurement."}, "notes": ["By symmetry, the optical modes are 6B, seen in Raman spectra alone; and 7A + 7E, seen in both Raman and infrared spectra.", "Only a few kinds of bond are examined in naming a mode's motion, so it may also stretch others.", "The lines are at their harmonic, transverse frequencies. Stability away from Γ wasn't calculated. Intensities are areas, averaged over directions and for a mole of the formula as it's written. A relative one has the largest as 100, and is null where symmetry forbids the line. Brackets give the direction of the field that is absorbed. Only the main shares of the kinetic energy are given.", "The remaining notes are on the crystal's structure and ground state.", "The gap in r²SCAN is typically 20 to 30% too narrow, by our tests."], "caution": "Some of these results are doubtful; see the notes after them.", "structure": {"cell": {"a": 7.385, "c": 4.776}, "sites": [["Ca", "8c", 0.1011, 0.2965, 0], ["Zn", "2a", 0, 0, 0.4659], ["O", "2a", 0, 0, 0.0358], ["O", "8c", 0.0942, 0.2891, 0.5036]], "relaxed_in": "r²SCAN", "starting_structure": "a calculated one from the Alexandria database"}, "values": {"infrared_active_lines": 14, "strongest_line_cm-1": 272, "its_intensity_km_per_mol": 1827, "total_intensity_km_per_mol": 6903, "highest_polar_longitudinal_frequency_cm-1": 580, "lines": [{"frequency_cm-1": 102, "symmetry": "E (⊥ c)", "relative_intensity": 35, "raman_active": true, "kinetic_energy": "Zn 70%, O 19%", "motion": "stretches Zn–O antisymmetrically"}, {"frequency_cm-1": 168, "symmetry": "A (∥ c)", "relative_intensity": 1, "raman_active": true, "kinetic_energy": "Zn 75%, Ca 22%"}, {"frequency_cm-1": 197, "symmetry": "B", "relative_intensity": null, "raman_active": true, "kinetic_energy": "O 97%", "motion": "stretches Zn–O antisymmetrically"}, {"frequency_cm-1": 222, "symmetry": "A (∥ c)", "relative_intensity": 0, "raman_active": true, "kinetic_energy": "Ca 98%"}, {"frequency_cm-1": 227, "symmetry": "B", "relative_intensity": null, "raman_active": true, "kinetic_energy": "Ca 97%"}, {"frequency_cm-1": 239, "symmetry": "B", "relative_intensity": null, "raman_active": true, "kinetic_energy": "Ca 95%"}, {"frequency_cm-1": 243, "symmetry": "E (⊥ c)", "relative_intensity": 16, "raman_active": true, "kinetic_energy": "Ca 87%"}, {"frequency_cm-1": 244, "symmetry": "E (⊥ c)", "relative_intensity": 82, "raman_active": true, "kinetic_energy": "Ca 66%, O 31%"}, {"frequency_cm-1": 272, "symmetry": "A (∥ c)", "relative_intensity": 100, "raman_active": true, "kinetic_energy": "O 74%, Ca 25%"}, {"frequency_cm-1": 298, "symmetry": "E (⊥ c)", "relative_intensity": 62, "raman_active": true, "kinetic_energy": "Ca 65%, O 30%"}, {"frequency_cm-1": 301, "symmetry": "A (∥ c)", "relative_intensity": 7, "raman_active": true, "kinetic_energy": "Ca 67%, O 31%"}, {"frequency_cm-1": 311, "symmetry": "B", "relative_intensity": null, "raman_active": true, "kinetic_energy": "Ca 98%"}, {"frequency_cm-1": 346, "symmetry": "B", "relative_intensity": null, "raman_active": true, "kinetic_energy": "O 93%", "motion": "bends ZnO₅ groups"}, {"frequency_cm-1": 347, "symmetry": "E (⊥ c)", "relative_intensity": 4, "raman_active": true, "kinetic_energy": "O 93%", "motion": "turns ZnO₅ groups"}, {"frequency_cm-1": 352, "symmetry": "A (∥ c)", "relative_intensity": 12, "raman_active": true, "kinetic_energy": "O 81%, Ca 19%"}, {"frequency_cm-1": 376, "symmetry": "A (∥ c)", "relative_intensity": 0, "raman_active": true, "kinetic_energy": "O 90%", "motion": "turns ZnO₅ groups"}, {"frequency_cm-1": 393, "symmetry": "E (⊥ c)", "relative_intensity": 47, "raman_active": true, "kinetic_energy": "O 92%", "motion": "bends ZnO₅ groups"}, {"frequency_cm-1": 399, "symmetry": "A (∥ c)", "relative_intensity": 0, "raman_active": true, "kinetic_energy": "O 95%", "motion": "stretches Zn–O symmetrically"}, {"frequency_cm-1": 443, "symmetry": "E (⊥ c)", "relative_intensity": 11, "raman_active": true, "kinetic_energy": "O 96%", "motion": "bends ZnO₅ groups"}, {"frequency_cm-1": 453, "symmetry": "B", "relative_intensity": null, "raman_active": true, "kinetic_energy": "O 99%", "motion": "bends ZnO₅ groups"}]}, "ground_state": {"method": "r²SCAN", "program": "dft", "energy_above_hull_meV_per_atom": 61, "magnetic_order": "none"}, "notes_on_the_results": {"notes": ["The second strongest line, at 244 cm⁻¹, is 82% as strong as the strongest, so a small error could make them change places.", "The Born charges, as means over directions and each element's atoms, are 2.36 for Ca, 2.31 for Zn and −2.35 for O."]}, "run_times": {"this_property": ["r²SCAN DFPT Γ-point phonons, permittivity and Born charges with their ground state (10 atoms, 81 k-points, further k-points of its own for the field's response): 53 s on 4 vCPUs (Intel Xeon Platinum 8488C)."]}}